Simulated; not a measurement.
{"formula": "Cd(SH)2", "space_group": "P-1", "property": "refractive index and optical absorption", "method": {"name": "r²SCAN+rVV10 by independent particles, moved to HSE06's gap, without excitons, local fields, phonons or spin–orbit coupling", "program": "dft", "known_error": "In our tests on 54 crystals with direct gaps over 1.2 eV, it missed the refractive index measured below the gap by 3% on average, while Abbe numbers were about a quarter too high, and absorption near the edge was often only half the measured."}, "notes": ["Local fields would lower the index and the absorption most for light polarised perpendicular to its chains.", "The onsets share the error of HSE06's gap. In our tests on 150 semiconductors to which it gave 1 to 4 eV, HSE06 missed the measured gap by 0.3 eV on average, and was up to about 1 eV too narrow in ionic ones.", "The remaining notes are on the crystal's structure and ground state.", "The gap in r²SCAN+rVV10 is typically 20 to 30% too narrow, by our tests."], "values": {"refractive_index_at_long_wavelengths": 2.02, "electronic_permittivity": 4.06, "refractive_index_at_589_nm": 2.08, "refractive_index_at_589_nm_by_polarisation": {"at 18° from b": 2.06, "at 35° from a": 2.08, "at 20° from c": 2.12}, "birefringence_at_long_wavelengths": 0.04, "birefringence_at_589_nm": 0.057, "abbe_number": 20, "onset_of_direct_absorption_at_1_per_μm_eV": 3.53, "onset_above_band_gap_eV": 0.06, "onset_of_direct_absorption_at_10_per_μm_eV": 4.58, "direct_absorption_at_589_nm_per_μm": 0, "efficiency_of_an_ideal_solar_cell_0.5_μm_thick_by_direct_absorption_percent": 1.1}, "structure": {"cell": {"a": 4.063, "b": 6.54, "c": 7.158, "alpha": 92.75, "beta": 92.88, "gamma": 104.63}, "sites": [["Cd", "2i", 0.0552, 0.1307, 0.2223], ["H", "2i", 0.1908, 0.703, 0.1426], ["H", "2i", 0.3049, 0.5551, 0.652], ["S", "2i", 0.1214, 0.2642, 0.8874], ["S", "2i", 0.3786, 0.7517, 0.5875]], "relaxed_in": "r²SCAN+rVV10", "starting_structure": "a calculated one from the Alexandria database"}, "ground_state": {"method": "r²SCAN+rVV10", "program": "dft", "energy_above_hull_meV_per_atom": 28, "magnetic_order": "none"}, "notes_on_the_results": {"notes": ["Every transition is moved up by 0.69 eV, which makes the least direct gap 3.47 eV, as in HSE06. That is also its band gap.", "The transition across r²SCAN+rVV10's least direct gap, at Γ, is allowed: its Kane energy 2|p|²/m is 2.76 eV, as a mean over polarisations.", "Some polarisation reaches 1 per μm at 3.48 eV, and at 4.16 eV all of them do, a spread of 0.68 eV. The first polarisation lies at 17° from c and the last at 37° from b, 90° apart.", "Up to 10 eV, the mean ε₂, smoothed by 0.1 eV, has peaks of 5.4 at 5.9 eV and 5.6 at 8.6 eV."]}, "run_times": {"this_property": ["HSE06 single point (10 atoms, 48 k-points): 13 s on 16 vCPUs (AMD EPYC).", "r²SCAN+rVV10 single point with independent-particle optics (10 atoms, 96 k-points, 71 bands, k·p interpolation between the k-points): 25 s on 4 vCPUs (AMD EPYC).", "r²SCAN+rVV10 single point with independent-particle optics (10 atoms, 96 k-points, 1 k-point for the optics, 18 empty bands): 13 s on 4 vCPUs (AMD EPYC).", "Together these used 6.0 vCPU-minutes."]}}